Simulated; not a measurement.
{"formula": "Ag2Zn", "space_group": "C2/m", "property": "plasma frequency and Fermi velocity", "method": {"name": "r²SCAN", "program": "The DFT code and BoltzTraP2 26.3.1", "known_error": "In our tests on 28 metals, its plasma frequencies missed the measured ones by 13% in the median and were mostly too high, most of all in the magnets Fe and FeSn, at 1.7 and 2.6 times the measured."}, "notes": ["BoltzTraP2 interpolated the bands from 12178 irreducible k-points. The sums over the Fermi surface are at 300 K, without spin–orbit coupling. The plasma frequency is Drude's, unscreened. All electrons are taken to have one mean free path λ, which isn't calculated. Correlations that make electrons heavier are left out."], "values": {"plasma_frequency_eV": 8.02, "rms_fermi_velocity_1e5_m_per_s": 12.1, "resistivity_times_mean_free_path_1e-16_ohm_m2": 9.7, "lowest_plasma_frequency_eV": 7.73, "highest_plasma_frequency_eV": 8.19, "resistivity_times_mean_free_path_along_best_axis_1e-16_ohm_m2": 9.02, "resistivity_times_mean_free_path_along_worst_axis_1e-16_ohm_m2": 10.5}, "structure": {"cell": {"a": 9.664, "b": 2.923, "c": 7.444, "beta": 112.9}, "sites": [["Ag", "4i", 0.004, 0, 0.2188], ["Ag", "4i", 0.3394, 0, 0.4171], ["Zn", "4i", 0.3139, 0, 0.9065]], "relaxed_in": "r²SCAN", "starting_structure": "a calculated one from the Alexandria database"}, "ground_state": {"method": "r²SCAN", "program": "dft", "energy_above_hull_meV_per_atom": 16, "magnetic_order": "none"}, "notes_on_the_results": {"notes": ["The plasma frequency is 8.19 eV along b, 8.12 at 14° from a and 7.73 at 14° from the normal to the ab plane, with a root mean square of 8.02. On their own k-mesh, these sums have 0.27 states per eV and atom at the Fermi level.", "The resistivity times λ is 9.02 × 10⁻¹⁶ Ω m² along b, 9.67 at 13° from a and 10.5 at 13° from the normal to the ab plane, with a harmonic mean of 9.70.", "The remaining notes are on the crystal's structure and ground state.", "The crystal lies 16 meV per atom above another structure of this formula, one from Alexandria in space group P-62m."]}, "run_times": {"this_property": ["r²SCAN single point with band energies (6 atoms, 432 k-points, bands at 198 k-points): 11 s on 4 vCPUs (AMD EPYC).", "r²SCAN single point with band energies, 20 runs (6 atoms, 432 k-points): from 12 s (bands at 764 k-points) to 40 s (bands at 1,354 k-points) on 16 vCPUs (Intel Xeon), summing to 6.7 min.", "BoltzTraP2, band interpolation and Boltzmann transport, 3 runs (6 atoms, 4 bands): from 11 s (198 irreducible k-points) to 22 s (1,528 irreducible k-points) on 4 vCPUs (AMD EPYC), summing to 45 s.", "BoltzTraP2, band interpolation and Boltzmann transport, 2 runs (6 atoms, 4 bands): 58 s (4,302 irreducible k-points) and 8.2 min (12,178 irreducible k-points) on 32 vCPUs.", "Together these used 6.8 vCPU-hours."]}}